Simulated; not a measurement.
{"formula": "LaVO3", "space_group": "P2_1/c", "property": "a calculation that gave no result", "of": {"calculation": "a search for hops corrected by DFT", "settings": {"ion": "La", "by": "interstitial", "directions": 3}}, "method": {"name": "a search for hops corrected by DFT, for the crystal as relaxed in r²SCAN+U (U = 1 eV on V)", "program": "UPET 0.3.1, and the DFT code"}, "notes": ["The remaining notes are on the crystal's structure and ground state.", "In our tests on oxides, the gap in r²SCAN with a U missed measured ones by 0.5 eV on average, and was about as often too wide as too narrow.", "r²SCAN+U can choose the wrong magnetic order, or give one to a crystal that really has none.", "With a U, an order of the d orbitals can distort a crystal far more than it really does."], "caution": "The crystal's structure or ground state is in some doubt; see the notes after the results.", "structure": {"cell": {"a": 5.558, "b": 5.501, "c": 9.679, "beta": 124.84}, "sites": [["La", "4e", 0.2464, 0.0289, 0.7505], ["V", "2a", 0, 0, 0], ["V", "2d", 0.5, 0, 0.5], ["O", "4e", 0.1757, 0.2186, 0.4593], ["O", "4e", 0.2363, 0.7179, 0.4581], ["O", "4e", 0.3293, 0.0133, 0.2534]], "relaxed_in": "r²SCAN+U (U = 1 eV on V)", "starting_structure": "a measured one from the Crystallography Open Database"}, "ground_state": {"method": "r²SCAN+U", "program": "dft", "energy_above_hull_meV_per_atom": 0, "magnetic_order": "antiferromagnetic"}, "notes_on_the_results": {"notes": ["No barrier is given for interstitial La in all three directions, since DFT didn't settle the saddle in 10 steps from the learned potential's structure. The search ran in the learned potential PET-OMat, in a supercell of 80 atoms that repeats every 11.0 Å, with the crystal's lattice held. The interstitial is made by adding La³⁺, against a uniform background charge. A real interstitial may take a lower charge than that. As the potential relaxes it in this supercell, without DFT, the interstitial can rest in several forms. Form A is a pair of La atoms 2.63 Å apart that share one La site. Form B, which is 0.30 eV higher, is a pair of La atoms 2.72 Å apart that share one La site. In r²SCAN+U, form A is the lowest, and form B is 0.32 eV higher. Energies are counted from the interstitial's lowest form, and the potential's values, in the same supercell, are in brackets. Those values, all of the potential's other figures below and the lengths of the hops come from structures that the potential relaxed and DFT didn't. The interstitial's hops calculated in r²SCAN+U are one from form B to form B, in which 3 atoms move together, by 1.36, 1.36 and 1.25 Å, with its saddle at 1.17 eV (0.85); one from form B to form B, in which 3 atoms move together, by 1.37, 1.37 and 1.28 Å, at 1.20 eV (0.91); one from form A to form B, in which 3 atoms move together, by 2.94, 1.39 and 1.36 Å, at 1.29 eV (1.18); one from form B to form B, in which 3 atoms move, but not in step, by 3.97, 1.37 and 1.36 Å, at 1.37 eV (1.24); one from form B to form B, in which 3 atoms move, but not in step, by 4.03, 1.37 and 1.36 Å, at 1.41 eV (1.21); one from form A to form B, in which 3 atoms move together, by 3.58, 1.39 and 1.37 Å, at 1.78 eV (1.12); one from form A to form B, in which 4 atoms move, but not in step, by 2.64, 2.61, 1.39 and 1.36 Å, at 2.17 eV (1.11). DFT's steps broke off before they had settled the saddle at 1.78 eV and the saddle at 2.17 eV, so each of those energies is only the last step's, and is no result. The potential's own energies, on structures that it relaxed and DFT didn't, give 1.21 eV in this supercell. Taken as they stand, DFT's give a path in all three directions at 1.37 eV. That figure comes from a run that broke down, so it is no result. In the supercell the potential has 0.91 eV for the saddle that limits its own easiest path, and on the same structures, with no atom moved, a second potential, MACE-MPA-0, has 0.96 eV.", "The remaining notes are on the crystal's structure and ground state.", "The crystal's structure is within 0.1 Å of space group Pnma.", "The crystal's relaxation began in space group Pnma with 20 atoms in the primitive cell, and didn't keep that symmetry.", "The lowest calculated mixture of competing phases rests on the fitted energy of V, with which that metal's compounds are usually off by 0.1 eV for each of its atoms, and seldom by over 0.3. Alloys and other metal-rich compounds of V are left out in r²SCAN+U, and one of them might lower the mixture."]}, "run_times": {"this_calculation": ["The learned potential PET-OMat, relaxations and nudged elastic bands for an interstitial's hops, then single points of the smaller cell in MACE-MPA-0 (81 atoms, at least 27 paths, minima and saddles relaxed again with 321 atoms): 4.2 h on 16 vCPUs (AMD EPYC).", "The learned potential PET-OMat, finite-difference Hessian to precondition DFT's steps, 9 runs (81 atoms): 53 to 71 s each on 4 vCPUs (AMD EPYC), summing to 9.4 min.", "r²SCAN+U single point, 61 runs (81 atoms, 1 k-point, spin-polarised, charged cell): 69 s to 5.9 min each on 4 vCPUs (AMD EPYC), summing to 1.8 h.", "Together these used 75 vCPU-hours."]}}